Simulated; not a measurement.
{"formula": "CaLaN", "space_group": "P3m1", "property": "orbital make-up of the electronic states", "method": {"name": "r²SCAN+rVV10, with Löwdin's projections of the states", "program": "our DFT code", "known_error": "In our tests on 61 crystals, our DFT code and VASP agreed within 0.05 eV on a centre and 1 point on a share nine times in ten, but another choice of orbitals often changes a share by 10 to 60% of itself, and typically moves a centre by 0.1 eV, or by 0.3 for an early metal's d and 0.7 for a metal's p."}, "notes": ["Our DFT code projects the states on free atoms' orbitals, made orthogonal by Löwdin's method, and our own script averages over energy, so counts and shares are approximate.", "A shell's centre is the mean energy of the middle 80% of its filled states, over all its element's atoms, and its marks are the means around their 10% and 90% points. Its count includes its share of the bonds, so a formally empty shell has one too.", "What a shell has below the lowest energy that is counted, as in the 2s bands of N, O and F, is left out, so its count can be short.", "Energies are from the Fermi level, and states are counted down to −12 eV. A shell may have gaps between its marks, so its centre is a mean and needn't be a level. Weight in a distant band can pull a mark far out, and the centre too.", "Densities of states are of both spins, and are converged to about 5%, except beside narrow peaks and in dips. Those at the Fermi level are averaged over about 0.1 eV, so beside a steep edge they take in its tail.", "The rest of the states lies in shells that aren't named, such as most elements' outer s, or in no orbital, as between the atoms. Most metals' empty p shells aren't projected on, so their neighbours' counts and shares take in part of that weight.", "The empty d shell of Ca is projected on for the shares, and not for the counts.", "The d shells of Ca and La are wide enough to take in part of the neighbours' states, so their weight in the filled states and at the Fermi level can be too high.", "The f shell of La is empty in the free atom, so its count is mixed in from other states, and its weight in the filled states and at the Fermi level depends much on the projection."], "caution": "The crystal's structure or ground state is in some doubt; see the notes after the results.", "structure": {"cell": {"a": 3.606, "c": 6.44}, "sites": [["Ca", "1a", 0, 0, 0], ["La", "1b", "1/3", "2/3", 0.4321], ["N", "1c", "2/3", "1/3", 0.2276]], "relaxed_in": "r²SCAN+rVV10", "starting_structure": "a calculated one from the Alexandria database"}, "values": {"filled_shells": {"La 5d": {"electrons_per_atom": 1.9, "centre_eV": -2.54, "lower_mark_eV": -4.2, "upper_mark_eV": -0.3}, "La 4f": {"electrons_per_atom": 0.2, "centre_eV": -2.67, "lower_mark_eV": -4.1, "upper_mark_eV": -0.3}, "N 2p": {"electrons_per_atom": 4.2, "centre_eV": -3.51, "lower_mark_eV": -4.2, "upper_mark_eV": -3.0}}, "states_at_the_fermi_level_per_eV_per_atom": 0.65, "mean_states_per_eV_per_atom_in_ranges_from_the_fermi_level": {"−1.5 to 0 eV": 0.37, "−0.3 to 0 eV": 0.35, "0 to 0.3 eV": 1.56, "0 to 1.5 eV": 0.99}, "shares_at_the_fermi_level_percent": {"La 5d": 50, "Ca 3d": 22, "La 4f": 9, "N 2p": 6, "the rest": 13}, "states_at_the_fermi_level_per_eV_per_atom_of_its_element": {"Ca 3d": 0.42, "La 5d": 0.98, "La 4f": 0.18, "N 2p": 0.12}}, "ground_state": {"method": "r²SCAN+rVV10", "program": "our DFT code", "energy_above_hull_meV_per_atom": 106, "magnetic_order": "none"}, "notes_on_the_results": {"notes": ["Within 1.5 eV of the Fermi level the density of states, per eV and atom and averaged over about 0.1 eV, is highest (1.71) at +0.20 eV. It stays above half of that from +0.03 to +0.68 eV. Within 1.5 eV of the Fermi level it is lowest (0.28) at the lower end of that range.", "The remaining notes are on the crystal's structure and ground state.", "Another structure of this formula, one from Alexandria in space group P4/nmm, lies 49 meV per atom below the crystal."]}, "run_times": {"this_property": ["Our DFT code, r²SCAN+rVV10 single point with density of states, 2 runs (3 atoms, 726 k-points, 4,410-point k-mesh for the density of states): 37 s each on 4 vCPUs (Intel Xeon).", "Of these, the runs added for the analysis of the shells (methods run: r²SCAN+rVV10) used 2.5 vCPU-minutes.", "Of these, the runs added for the analysis of the Fermi level (methods run: r²SCAN+rVV10) used 2.5 vCPU-minutes.", "A calculation may also rest on runs that weren't added for it."]}}